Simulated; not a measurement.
{"formula": "Ba4SrAu2O8", "space_group": "I4/mmm", "property": "Mössbauer parameters", "of": {"nucleus": "197Au"}, "method": {"name": "r²SCAN", "program": "dft", "known_error": "Those of linear gold(I) were 11 to 38% too small, and those of square-planar gold(III) up to 1.9 mm/s off, most of all where the measured one is near zero."}, "notes": ["Spin–orbit coupling is left out, which can move the gradients at and beside Au. In our tests it moved some heavy elements' by next to nothing, and Bi's in Bi₂Se₃ by over half.", "The remaining notes are on the crystal's structure and ground state.", "In our tests on compounds of Rh, Ir, Pd, Pt or Au with oxygen or a halogen, the gap in r²SCAN was typically 30 to 50% narrower than HSE06's, which may itself be too wide."], "values": {"sites": {"Au": {"isomer_shift_mm_per_s": null, "quadrupole_splitting_mm_per_s": 1.94, "Vzz_1e21_V_per_m2": 18.3, "asymmetry": 0, "Vzz_axis": "along c"}}}, "structure": {"cell": {"a": 8.555, "c": 6.987}, "sites": [["Ba", "8h", 0.2773, 0.2773, 0], ["Sr", "2a", 0, 0, 0], ["Au", "4d", 0, 0.5, 0.25], ["O", "16n", 0, 0.2614, 0.231]], "relaxed_in": "r²SCAN", "starting_structure": "a calculated one, made by putting other elements into a structure from the Materials Project or the Crystallography Open Database and relaxing it with the learned potential PET-OMat"}, "ground_state": {"method": "r²SCAN", "program": "dft", "energy_above_hull_meV_per_atom": 37, "magnetic_order": "none"}, "notes_on_the_results": {"notes": ["The parameters are for atoms at rest. Velocities are for the γ ray of 77.3 keV. The splitting has the sign of eQVzz, for the ground level's tabulated quadrupole moment Q of +547 mb (Stone, IAEA, INDC(NDS)-0833, 2021).", "At Au the isomer shift comes out as +1.68 mm/s.", "By Löwdin's projections in the DFT code, Au's d orbitals hold 9.05 electrons, and dxy + dx²−y² − (dxz + dyz)/2 − dz² is −0.59, with z along the axis of Vzz. These counts move charge from anions to cations, so they compare only between sites with like neighbours, and to about 0.03 electron. A positive imbalance makes Vzz more positive, but uneven p orbitals, which aren't counted, often outweigh it.", "The isomer shift is against a source in Pt, from the density at the nucleus by a straight line that is fitted to the measured shifts of 12 sites. It misses those by nearly a fifth of their range, so the shift isn't given as a value."]}, "run_times": {"this_property": ["r²SCAN single point with electric field gradients (15 atoms, 144 k-points): 22 s on 4 vCPUs (Intel Xeon).", "r²SCAN single point (15 atoms, 144 k-points): 43 s on 4 vCPUs (Intel Xeon).", "Together these used 4.3 vCPU-minutes."]}}